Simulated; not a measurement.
{"formula": "Zr4Bi2Sb", "space_group": "I-42d", "property": "Mössbauer parameters", "of": {"nucleus": "121Sb"}, "method": {"name": "r²SCAN", "program": "dft", "known_error": "In our tests its isomer shifts missed 16 measured ones by 0.5 mm/s on average, and its quadrupole couplings missed 83 measured ones of various elements, three of them Sb's, by 10% in the median."}, "notes": ["The parameters are for atoms at rest. Velocities are for the γ ray of 37.13 keV. The coupling is eQVzz, for the ground level's tabulated quadrupole moment Q of −543 mb (Stone, IAEA, INDC(NDS)-0833, 2021).", "The isomer shift is against InSb, from the density at the nucleus by a straight line that is fitted to the measured shifts of 16 sites. In our tests that line put InSb itself at +0.47 mm/s, and not at zero. How well it ranks similar crystals hasn't been tested.", "Spin–orbit coupling is left out, which can move the gradients at and beside Bi and Sb. In our tests it moved some heavy elements' by next to nothing, and Bi's in Bi₂Se₃ by over half."], "structure": {"cell": {"a": 8.752, "c": 8.793}, "sites": [["Zr", "16e", 0.0778, 0.1765, 0.2892], ["Bi", "8d", 0.3805, 0.25, 0.125], ["Sb", "4a", 0, 0, 0]], "relaxed_in": "r²SCAN", "starting_structure": "a calculated one from the Alexandria database"}, "values": {"sites": {"Sb": {"isomer_shift_mm_per_s": 1.99, "quadrupole_coupling_mm_per_s": -2.35, "Vzz_1e21_V_per_m2": 5.37, "asymmetry": 0, "Vzz_axis": "along c"}}}, "ground_state": {"method": "r²SCAN", "program": "dft", "energy_above_hull_meV_per_atom": 50, "magnetic_order": "none"}, "notes_on_the_results": {"notes": ["By Löwdin's projections, Sb's valence shell holds 1.49 s and 3.75 p electrons, of which the p orbital along the axis of Vzz holds 1.23 electrons, and the two across it 1.26 each on average. These counts move charge from anions to cations, so they compare only between sites with like neighbours, and to about 0.03 electron. In our tests an imbalance of under 0.2 electron followed the gradient poorly. In a few test crystals an s electron was worth about −19 mm/s of shift, and a p electron +1."]}, "run_times": {"this_property": ["r²SCAN single point with electric field gradients (14 atoms, 576 k-points): 31 s on 16 vCPUs (Intel Xeon).", "r²SCAN single point with electric field gradients (14 atoms, 256 k-points): 62 s on 4 vCPUs (Intel Xeon).", "r²SCAN single point (14 atoms, 256 k-points): 1.9 min on 4 vCPUs (Intel Xeon).", "Together these used 20 vCPU-minutes."]}}